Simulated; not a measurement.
{"material": "amorphous Si₃N₄", "defect": "interstitial Ti", "method": "These results are calculated by density functional theory, in the hybrid HSE06 unless a key names another functional. The film is modelled by 6 periodic cells, with no surface, which were chosen from 32 for a low energy, a wide gap and few dangling bonds. First learned NEP potentials quenched them from the melt at about 20 K/ps and a chosen density, with springs against gas molecules, and the learned PET-MAD-S 1.6 annealed those. r²SCAN then aged each by keeping whichever of over 100 local disturbances lowered it, and r²SCAN+rVV10 relaxed it to zero stress. Plain r²SCAN then relaxed its atoms once more. Each site is a random hollow of a cell. The film only relaxes about the defect, and isn't melted or annealed with it, so an impurity that was there during growth may be bonded otherwise. The search can move the defect by a bond or more, and to another place at each charge. Our plane-wave PAW DFT code relaxed each charge at fixed volume and spin, first in r²SCAN (500 eV) from distorted starts and from the neighbouring charges' structures, and then in HSE06 (450 eV) from the best of those, at Γ. Spin–orbit coupling and zero-point motion are left out. Charged cells have Kumagai and Oba's correction, and vertical levels that of Gake et al., both in our own code, with the film's dielectric constants from perturbation theory in r²SCAN, at Γ in one to three of its cells.", "known_error": "In our tests, mostly on vacancies, H and main-group guests in oxides and nitrides, a site's thermodynamic level in HSE06 moved by 0.05 eV in VASP at the same structures (root mean square), by 0.2 in a cell four times as large, and by 0.2 with 60% more starts, which moved a mean of six sites by 0.1. Most hardly moved, and a few by 1 eV or more. Those starts moved HSE06's vertical levels by 0.4 eV, and formation energies in both HSE06 and r²SCAN by 0.2, apart from two sites in Si₃N₄. Where we compared them, HSE06's gaps of such cells lay from about 1.5 eV under measured ones (SiO₂ and AlN) to about 1 over (Nb₂O₅), so whether a level near an edge is in a real film's gap isn't settled.", "check_against_measurements": "We found no measured level of an identified defect in an amorphous nitride. In HSE06, eleven vertical levels in amorphous oxides were 0.9 eV from measured absorption, photoemission and detrapping energies (root mean square), which misses our bar of 0.6, though an absorption also has the attraction that these leave out. The error in a change was 1.2 eV, against 2.1 for predicting none. HSE06's thermodynamic levels in two silicate glasses failed against redox potentials in melts: under 80% of pairs were in order, and changes were worse than predicting none. A melt compensates each charge and these cells don't, and the errors follow the defect's charge, by about 1 eV for each unit.", "definitions": "A level is the Fermi level at which two relaxed charges are equal in energy, whatever barrier lies between them. A vertical level keeps the atoms of its first charge, and has no attraction between electron and hole. Each method's edges are its own highest filled and lowest empty levels of the same cell with nothing added. They can be tail states, and they and the film's own traps can lie on the miscoordinated atoms that a fast quench leaves. U is the level at which a charge gains an electron less that at which it loses one. It is given only at sites where every carrier is on or beside the defect, and the spin on the Ti changes in both steps with no bond between anions made or broken, so its mean needn't be the difference of the mean levels. A carrier counts as spread if under about half of it lies in a sphere of 15 atoms' volume. So small a cell can't hold a shallow, hydrogen-like state. A state with no unpaired electron is spin-restricted. Each method has its own state of each charge, which is the lowest that it found, except that one with a spread carrier has to be 0.7 eV lower to count, and one with a carrier trapped elsewhere 0.5 eV. Charges that weren't tried can be lower, as the film itself can trap further carriers. A bond is any contact within 0.45 Å of the covalent radii's sum that no third atom bridges at over 80°. Formation energies have the Fermi level at the method's own valence edge, and exchange atoms with ω-Ti. They leave out what the glass itself gained, where undoing the defect shows a gain. If the Ti held all the change, its formal valence would be the charge. An atom's spin or share is that in its Voronoi cell.", "charges_tried": ["+3", "+2", "+1", "0"], "charges_left_out_as_too_large_for_the_cell": ["+4"], "site": "4 of 6", "place_angstrom": [0.27, 0.46, 10.46], "the_host_cells_atoms_by_number_of_bonds_in_r2scan": {"N": {"2": 3, "3": 56, "4": 5}, "Si": {"4": 46, "5": 2}}, "structure_before_relaxing_made_from_the_r2scan_host": {"lattice_angstrom": [[10.895, -0.11, -0.23], [-0.111, 10.593, 0.037], [-0.231, 0.037, 10.568]], "positions_angstrom": {"N1": [8.18, 4.23, 0.93], "N2": [6.52, 0.1, 9.46], "N3": [7.82, 9.2, 4.79], "N4": [3.16, 2.53, 0.58], "N5": [0.16, 4.86, 8.09], "N6": [5.73, 0.32, 6.84], "N7": [5.23, 3.56, 2.25], "N8": [5.9, 0.13, 4.06], "N9": [1.57, 10.33, 7.78], "N10": [7.11, 6.58, 0.59], "N11": [5.29, 4.15, 7.15], "N12": [2.09, 9.65, 10.44], "N13": [7.27, 9.54, 2.02], "N14": [4.32, 7.58, 6.56], "N15": [3.23, 3.65, 5.17], "N16": [2.48, 4.24, 2.72], "N17": [7.47, 2.34, 8.16], "N18": [1.25, 0.19, 2.22], "N19": [9.86, 2.35, 6.88], "N20": [9.54, 6.27, 9.98], "N21": [8.59, 1.46, 0.4], "N22": [4.88, 6.47, 9.06], "N23": [1.02, 7.09, 6.51], "N24": [9.58, 3.28, 4.01], "N25": [4.81, 5.26, 4.49], "N26": [6.9, 1.74, 2.34], "N27": [1.92, 1.7, 6.45], "N28": [6.91, 8.38, 7.76], "N29": [8.71, 10.39, 7.96], "N30": [4.51, 9.2, 8.72], "N31": [4.66, 8.19, 0.63], "N32": [4.71, 6.1, 1.79], "N33": [8.92, 7.16, 2.11], "N34": [7.29, 5.13, 8.63], "N35": [2.18, 9.92, 4.8], "N36": [9.76, 3.53, 9.56], "N37": [10.87, 2.75, 1.55], "N38": [7.17, 5.26, 3.31], "N39": [8.37, 8.78, 10.25], "N40": [5.85, 2.62, 10.38], "N41": [7.79, 4.11, 5.99], "N42": [1.22, 1.8, 4.05], "N43": [1.27, 2.48, 8.97], "N44": [5.33, 8.03, 3.6], "N45": [9.33, 7.93, 6.5], "N46": [3.6, 4.05, 9.38], "N47": [-0.28, 8.82, 8.97], "N48": [2.66, 8.55, 2.48], "N49": [1.31, 4.8, 0.21], "N50": [10.42, 10.21, 5.78], "N51": [2.99, 6.85, 4.39], "N52": [9.47, 0.51, 3.03], "N53": [5.72, 2.46, 4.88], "N54": [2.82, 5.52, 7.28], "N55": [0.02, 5.5, 2.73], "N56": [2.38, 7.81, 8.79], "N57": [3.78, 1.49, 3.0], "N58": [8.13, 1.24, 5.53], "N59": [3.88, 1.31, 8.79], "N60": [9.49, 5.95, 4.81], "N61": [0.95, 4.51, 5.32], "N62": [0.29, 7.95, 4.06], "N63": [0.25, 8.2, 1.18], "N64": [6.75, 6.78, 5.57], "Si65": [7.53, 9.54, 8.91], "Si66": [2.08, 3.61, 10.06], "Si67": [6.29, 0.96, 5.51], "Si68": [5.5, 5.11, 2.94], "Si69": [5.27, 7.87, 7.98], "Si70": [10.62, 7.15, 2.35], "Si71": [8.03, 5.71, 1.96], "Si72": [4.94, 7.01, 5.02], "Si73": [5.34, 6.65, 0.23], "Si74": [1.35, 0.1, 6.06], "Si75": [7.65, 8.09, 6.18], "Si76": [7.79, 5.53, 4.99], "Si77": [4.2, 5.05, 8.19], "Si78": [5.13, 0.16, 8.33], "Si79": [10.46, 7.28, 5.35], "Si80": [6.63, 3.06, 1.33], "Si81": [-0.21, 3.17, 8.38], "Si82": [4.85, 3.74, 5.55], "Si83": [8.1, 0.59, 1.91], "Si84": [1.75, 2.88, 5.28], "Si85": [2.38, 0.58, 3.5], "Si86": [2.02, 8.28, 4.08], "Si87": [7.11, 1.65, 9.69], "Si88": [3.44, 8.7, 9.91], "Si89": [10.62, 5.05, 9.49], "Si90": [6.99, 3.97, 7.55], "Si91": [8.9, 2.9, 5.45], "Si92": [9.89, 9.35, 7.28], "Si93": [9.53, 2.9, 0.5], "Si94": [7.93, 5.56, 10.0], "Si95": [7.91, 8.21, 1.15], "Si96": [9.12, -0.08, 4.68], "Si97": [0.98, 4.37, 1.87], "Si98": [1.35, 9.15, 8.96], "Si99": [4.19, 7.75, 2.26], "Si100": [2.68, 7.22, 7.19], "Si101": [3.54, 2.98, 2.14], "Si102": [11.0, 1.32, 2.58], "Si103": [2.93, 5.1, 4.26], "Si104": [5.48, 1.63, 3.37], "Si105": [6.51, 9.3, 3.63], "Si106": [1.56, 9.36, 1.39], "Si107": [1.18, 5.39, 6.84], "Si108": [2.27, 1.35, 8.1], "Si109": [10.42, 4.69, 4.07], "Si110": [8.53, 1.32, 7.27], "Si111": [9.9, 7.98, 10.1], "Si112": [4.21, 2.55, 9.93], "Ti113": [0.27, 0.46, 10.46]}}, "gap_in_hse06_ev": 4.14, "gap_in_r2scan_ev": 3.26, "levels": [{"charges": "+3/+2", "above_valence_edge_in_hse06_ev": 1.14, "below_conduction_edge_in_hse06_ev": 3.0, "above_valence_edge_in_r2scan_ev": 0.55}, {"charges": "+2/+1", "above_valence_edge_in_hse06_ev": 2.24, "below_conduction_edge_in_hse06_ev": 1.9, "above_valence_edge_in_r2scan_ev": 1.47}, {"charges": "+1/0", "above_valence_edge_in_hse06_ev": 1.64, "below_conduction_edge_in_hse06_ev": 2.49, "above_valence_edge_in_r2scan_ev": 1.07}, {"charges": "+2/0", "above_valence_edge_in_hse06_ev": 1.94, "below_conduction_edge_in_hse06_ev": 2.2, "above_valence_edge_in_r2scan_ev": 1.27}], "vertical_levels": [{"from_charge": "+3", "to_charge": "+2", "above_valence_edge_in_hse06_ev": 1.92, "below_conduction_edge_in_hse06_ev": 2.21}, {"from_charge": "+2", "to_charge": "+3", "above_valence_edge_in_hse06_ev": 0.31, "below_conduction_edge_in_hse06_ev": 3.83}, {"from_charge": "+1", "to_charge": "+2", "above_valence_edge_in_hse06_ev": 1.02, "below_conduction_edge_in_hse06_ev": 3.12}, {"from_charge": "+1", "to_charge": "0", "above_valence_edge_in_hse06_ev": 2.75, "below_conduction_edge_in_hse06_ev": 1.39}], "u_by_charge_in_hse06_ev": {"+2": 1.1, "+1": -0.6}, "states_in_hse06": [{"charge": "+3", "unpaired_electrons": 1, "carriers": "on or beside the defect", "lowest_of_the_charges_tried_at_fermi_levels": "below 1.14 eV", "formation_energy_in_r2scan_ev": -3.7, "correction_included_in_hse06_ev": 2.52, "bonds_of_the_added_Ti": "N at 1.91, N at 2.01, N at 2.13, N at 2.26 Å", "atoms_with_most_spin": [{"atom": "Ti113", "spin": 0.95}], "unpaired_electrons_tried_in_either_method": [1, 3], "starts": {"HSE06": 2, "r²SCAN": 16}, "largest_force_ev_per_angstrom": 0.009, "relaxed_positions_of_atoms_that_moved_over_0.15_angstrom": {"N5": [0.33, 4.73, 8.17], "N18": [1.48, 0.1, 1.96], "N43": [1.26, 2.32, 9.11], "N48": [2.67, 8.35, 2.47], "N52": [9.4, 0.61, 3.12], "Si66": [2.07, 3.74, 9.98], "Si85": [2.26, 0.62, 3.42], "Si102": [10.49, 1.99, 3.1], "Si106": [1.62, 9.11, 1.38], "Ti113": [1.73, 1.04, 10.92]}}, {"charge": "+2", "unpaired_electrons": 2, "carriers": "on or beside the defect", "lowest_of_the_charges_tried_at_fermi_levels": "above 1.14 eV and below 1.94 eV", "formation_energy_in_r2scan_ev": -3.16, "correction_included_in_hse06_ev": 1.26, "bonds_of_the_added_Ti": "N at 2.00, N at 2.21, N at 2.31, N at 2.50, N at 2.55 Å", "atoms_with_most_spin": [{"atom": "Ti113", "spin": 1.73}], "other_minima": [{"uncorrected_energy_over_this_in_hse06_ev": 0.44, "unpaired_electrons": 2}], "unpaired_electrons_tried_in_either_method": [0, 2], "starts": {"HSE06": 3, "r²SCAN": 17}, "largest_force_ev_per_angstrom": 0.033, "relaxed_positions_of_atoms_that_moved_over_0.15_angstrom": {"N18": [1.38, 0.08, 2.09], "N48": [2.67, 8.38, 2.47], "N52": [9.39, 0.61, 3.12], "Si85": [2.24, 0.61, 3.44], "Si102": [10.5, 1.97, 3.1], "Si106": [1.63, 9.2, 1.39], "Ti113": [1.07, 1.3, 11.04]}}, {"charge": "+1", "unpaired_electrons": 3, "carriers": "on or beside the defect", "formation_energy_in_r2scan_ev": -1.69, "correction_included_in_hse06_ev": 0.46, "bonds_of_the_added_Ti": "N at 2.02, N at 2.18, N at 2.37, N at 2.40, N at 2.61, Si at 2.62 Å", "atoms_with_most_spin": [{"atom": "Ti113", "spin": 1.91}, {"atom": "Si93", "spin": 0.46, "from_the_added_atom_angstrom": 2.6, "bonds": "N at 1.68, N at 1.70, N at 1.73, Ti at 2.62 Å"}], "unpaired_electrons_tried_in_either_method": [1, 3], "starts": {"HSE06": 1, "r²SCAN": 16}, "largest_force_ev_per_angstrom": 0.03, "relaxed_positions_of_atoms_that_moved_over_0.15_angstrom": {"N1": [7.86, 4.41, 0.92], "N10": [7.09, 6.76, 0.57], "N18": [1.41, 0.02, 2.11], "N48": [2.65, 8.31, 2.48], "Si71": [7.9, 5.81, 1.95], "Si93": [10.05, 2.23, 0.2], "Si102": [10.52, 1.95, 3.12], "Si106": [1.62, 9.14, 1.41], "Ti113": [1.25, 1.17, 11.0]}}, {"charge": "0", "unpaired_electrons": 2, "carriers": "on or beside the defect", "lowest_of_the_charges_tried_at_fermi_levels": "above 1.94 eV", "formation_energy_in_r2scan_ev": -0.62, "bonds_of_the_added_Ti": "N at 2.03, N at 2.18, N at 2.35, Si at 2.45, N at 2.45, N at 2.66 Å", "atoms_with_most_spin": [{"atom": "Ti113", "spin": 1.61}], "other_minima": [{"uncorrected_energy_over_this_in_hse06_ev": 0.59, "unpaired_electrons": 0}], "unpaired_electrons_tried_in_either_method": [0, 2, 4], "starts": {"HSE06": 2, "r²SCAN": 14}, "largest_force_ev_per_angstrom": 0.041, "relaxed_positions_of_atoms_that_moved_over_0.15_angstrom": {"N1": [7.83, 4.43, 0.93], "N10": [7.09, 6.78, 0.57], "N18": [1.42, 0.01, 2.11], "N36": [9.81, 3.38, 9.55], "N48": [2.65, 8.3, 2.47], "Si71": [7.89, 5.82, 1.95], "Si93": [10.19, 2.0, 0.09], "Si102": [10.52, 1.97, 3.08], "Si106": [1.62, 9.14, 1.4], "Ti113": [1.3, 1.15, 10.97]}}]}